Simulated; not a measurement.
{"formula": "Zr2Ti", "space_group": "Cmcm", "property": "Bader charges", "method": {"name": "r²SCAN, with Bader's analysis of the density", "program": "our DFT code", "known_error": "In our tests on over 100 crystals, our DFT code's and VASP's mean charges of an element differed by 0.01 e in the median, and by about 0.3 e at most, in perchlorates, where our DFT code's match a calculation with all the electrons."}, "notes": ["A Bader charge is not an oxidation state: in a salt it's usually smaller, and in an alloy it also counts how the atoms share the space.", "Our own script averages the atoms' charges, and gives any maximum of the density on a bond between two like atoms of a non-metal or metalloid to those atoms.", "Electrons between the atoms, as in an electride, count as an atom's unless the density has a maximum there."], "structure": {"cell": {"a": 9.608, "b": 5.408, "c": 4.938}, "sites": [["Zr", "8g", 0.1585, 0.1816, 0.25], ["Ti", "4c", 0, 0.6576, 0.25]], "relaxed_in": "r²SCAN", "starting_structure": "a calculated one from the Open Quantum Materials Database"}, "values": {"mean_charges_e": {"Zr": -0.09, "Ti": 0.18}, "mean_basin_volumes_Å3": {"Zr": 23.3, "Ti": 17.6}}, "ground_state": {"method": "r²SCAN", "program": "our DFT code", "energy_above_hull_meV_per_atom": 43, "magnetic_order": "none"}, "run_times": {"this_property": ["Our DFT code, r²SCAN single point with Bader charges (6 atoms, 768 k-points): 27 s on 4 vCPUs (AMD EPYC)."]}}